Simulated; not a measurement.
{"fragment": "Co(cyclo[C(CHCH3)CHCHCHCH])(EtCp)", "formula": "CoC14H17", "covered_by": "Si*, 24 in the cell, or 16.1 a nm²", "abbreviations": {"EtCp": "ethylcyclopentadienyl, C7H9"}, "face": "CoSi₂(111)", "about": "Part of a network of reactions for the thermal atomic layer deposition of CoSi2 on itself. The slab was cut from the crystal at rev-vdW-DF2's lattice (a = 5.349 Å), and is 10.7 Å thick, with its lowest 50% of atoms held and Si outermost. In rev-vdW-DF2 it had the lowest surface energy of 18 endings of 9 low-index faces that aren't polar, each in its smallest cell, at chemical potentials midway between those of the film's equilibria with its two neighbouring solids. In rev-vdW-DF2's tests of this slab with Cl, CO and an adatom, a finer k-mesh than the energies' moved an energy of adsorption by up to 0.02 eV (1.6%), a wider cell (where the site was the same) by 0.01 eV (1.2%), and more held layers by 0.09 eV (7.5%), where the percentages are of those energies' mean size.", "method": "Plane-wave PAW DFT in our DFT code. rev-vdW-DF2 made the structures and vibrations, from starts that learned potentials proposed, and r²SCAN+rVV10, optB88-vdW and RPBE are single points on those structures. optB88-vdW is close kin to rev-vdW-DF2, so their agreement shows little. RPBE has no dispersion, so it binds large fragments too weakly, to the slab and to each other. A star marks what is adsorbed. Energies are electronic, with no zero-point energy unless they say so. PET-MAD ran with D3 dispersion. The slab is Co48Si96, with its lowest 72 atoms held, in a cell of 1.49 nm² by 32.5 Å, with a dipole correction. Its k-mesh is 2×2 shifted for structures and 3×3 shifted for energies, which are extrapolated from a Gaussian smearing of 0.2 eV. Each energy had a search for lower electronic states. rev-vdW-DF2's also tested for a magnet, and the other methods have spin only where it found one. In a bond or a structure the slab's atoms are marked (s) and the layer's (l), and z is from the slab's highest atom under the layer alone. Atoms count as bonded within 1.22 times the sum of their covalent radii plus 0.1 Å, and hollows of different stacking aren't told apart. Wavenumbers are with the slab held still, so by the reduced mass the stretch of a bond to one of its atoms is too low, by up to about half where that atom is much the lighter. The layer is held still too, so the stretch of a heavy atom's bond to one of its light atoms can be several times too low. The layer serves as the surface. Its atoms stay near their places in the lowest arrangement found in which all touch the slab, and none of the slab's moves by over about 1.8 Å. Each energy is taken against that layer alone. Whatever the equation names is added to the whole layer. Whether such a layer would form, or last at a process's temperature, isn't tested here.", "the_layer_alone_in_rev-vdW-DF2": {"copies_by_their_bonds": {"Si to 1 Si": 12, "Si to 1 Co and 3 Si": 12}, "contacts_of_bonding_length_between_copies": {"Si–Si": 36}}, "known_errors": ["Against 9 binding energies of H, O and small molecules on Ru, Rh and Ir, derived from measurements, the mean absolute error was 0.33 eV (29% of the mean size) in rev-vdW-DF2, 0.49 (43%) in r²SCAN+rVV10, 0.33 (29%) in optB88-vdW and 0.29 (25%) in RPBE. In rev-vdW-DF2, all of them were too strong. RPBE's error is mostly that of NH₃ and two alkanes, which it binds too weakly or not at all. In rev-vdW-DF2, 7 differences between them of over 0.2 eV (0.61 on average) were 25% off, and 100% had the right sign. So rev-vdW-DF2 missed our pass mark (0.2 eV and 25%, with differences under 50% off and 85% right in sign). Trends between faces are barely tested. No measured case had a halogen, a precursor or a large ligand, or was on Mo or a compound.", "In all 26 whole reactions that were checked against tabulated enthalpies (of metal halides, carbonyls and RuO₄), all four methods put the way from the gaseous precursor to the film too far uphill, by a mean 1.6 to 1.9 eV a molecule (47% to 57% of the mean size). Their spread doesn't show this error, and how it's shared among the steps is unknown.", "That check is of clean faces. Among spectators only two values were checked, water's binding among O on Ru and CO's barrier to burning among O on Rh (with 0.44 of a layer, against the measured 0.5), and the mean absolute error was 0.18 eV (20% of the mean size) in rev-vdW-DF2, 0.33 (37%) in r²SCAN+rVV10, 0.18 (21%) in optB88-vdW and 0.27 (30%) in RPBE. These are too few for a pass.", "A lower arrangement may exist. A fragment that is no step's reactant has seldom had such a start.", "Of 161 random states and tops on covered faces, a search twice as long from another seed found one lower by over 0.1 eV for 29 (18%), by 1.12 eV at most, and only a higher one for 25. It found one for 1 of the 2 that had none.", "In 14 random cases with no spin in the narrower cells, VASP's r²SCAN+rVV10 gave the saddles' heights over their two ends within 0.008 eV of this program's on average (1.0% of their mean size), and 0.04 eV at worst."], "search": "The learned potential PET-MAD relaxed 112 starts, and then 96 changes to the lowest. Another learned potential relaxed the lowest again, with more starts. DFT relaxed 4 of the proposed structures.", "reaction": "Co(solid) + 14 CH4(g) → Co(cyclo[C(CHCH3)CHCHCHCH])(EtCp)* + 19.5 H2(g)", "its_energy_eV": {"covered": {"rev-vdW-DF2": 12.92, "r²SCAN+rVV10": 14.65, "optB88-vdW": 12.79, "RPBE": 16.51, "range": "3.72 eV, 26% of their mean size (1.86 eV without RPBE)", "signs": "agree"}, "clean": {"rev-vdW-DF2": 13.05, "r²SCAN+rVV10": 14.72, "optB88-vdW": 12.95, "RPBE": 16.56}}, "rise_from_the_clean_face_eV": {"rev-vdW-DF2": -0.13, "r²SCAN+rVV10": -0.07, "optB88-vdW": -0.16, "RPBE": -0.05, "range": "0.11 eV, 107% of their mean size (0.09 eV without RPBE)", "signs": "agree"}, "in_rev-vdW-DF2": {"bonded": "C to 1 Si (×2)", "bonded_on_the_clean_face": "C to 1 Si", "bonds_to_the_slab_Å": {"C22–Si(l)": [1.97], "C27–Si(l)": [2.02]}, "own_bonds_Å": {"C2–C6": 1.53, "Co1–C9": 2.05, "C6–C9": 1.5, "Co1–C10": 2.07, "C9–C10": 1.44, "Co1–C12": 2.09, "C10–C12": 1.42, "Co1–C14": 2.04, "C12–C14": 1.43, "Co1–C16": 2.05, "C9–C16": 1.43, "C14–C16": 1.44, "C18–C22": 1.53, "Co1–C24": 2.0, "C22–C24": 1.49, "Co1–C25": 1.98, "C24–C25": 1.44, "C25–C27": 1.5, "Co1–C29": 2.04, "C27–C29": 1.5, "Co1–C31": 1.99, "C24–C31": 1.44, "C29–C31": 1.43}, "bader_charge_e": -0.83, "bader_charges_e": {"Co1": 0.66, "C2": 0.03, "C6": 0.07, "C9": -0.09, "C10": -0.12, "C12": -0.1, "C14": -0.11, "C16": -0.12, "C18": 0.02, "C22": -0.53, "C24": -0.1, "C25": -0.15, "C27": -0.46, "C29": -0.12, "C31": -0.13}, "work_function_eV": {"the_layer_alone": 5.13, "with_it": 4.1}, "structure_Å": "Co1 0.00 0.00 6.67; C2 -0.70 -3.74 6.81; H3 0.06 -4.12 7.52; H4 -0.17 -3.37 5.92; H5 -1.32 -4.60 6.50; C6 -1.57 -2.66 7.46; H7 -2.38 -2.37 6.77; H8 -2.07 -3.08 8.35; C9 -0.83 -1.43 7.88; C10 -1.43 -0.15 8.16; H11 -2.49 0.08 8.04; C12 -0.42 0.76 8.57; H13 -0.56 1.81 8.81; C14 0.83 0.07 8.53; H15 1.80 0.49 8.75; C16 0.58 -1.29 8.14; H17 1.33 -2.07 8.03; C18 -2.57 2.45 5.31; H19 -1.88 3.27 5.09; H20 -2.58 2.29 6.40; H21 -3.58 2.78 5.00; C22 -2.17 1.16 4.60; H23 -2.93 0.37 4.78; C24 -0.82 0.64 4.96; C25 -0.39 -0.73 4.87; H26 -1.07 -1.56 4.67; C27 1.08 -0.76 4.58; H28 1.62 -1.67 4.87; C29 1.46 0.49 5.33; H30 2.48 0.77 5.56; C31 0.36 1.40 5.30; H32 0.39 2.46 5.52; Si(l) -2.14 1.29 2.63; Si(l) 1.22 -0.63 2.57"}, "run_times": ["a search for a fragment's layers with the learned potential PET-MAD (179 atoms): 16,302 s on 16 vCPUs (Intel Xeon).", "anneals by molecular dynamics, and relaxations with a learned potential, and not DFT (168 atoms): 153 s on one shared H100.", "relaxations with a learned potential, and not DFT, 2 runs (168 to 200 atoms): 1 to 66 s each on one shared H100.", "rev-vdW-DF2 relaxation of a slab in our DFT code, 6 runs (168 to 200 atoms): 102 to 2,892 s each on 16 vCPUs (AMD EPYC, Intel Xeon).", "rev-vdW-DF2 single point on a slab in our DFT code, with a search for lower electronic states, 3 runs (168 atoms): 45 to 819 s each on 16 vCPUs (AMD EPYC, Intel Xeon).", "a search for a fragment's poses with the learned potential PET-MAD (200 atoms): 2,913 s on 16 vCPUs (AMD EPYC).", "r²SCAN+rVV10 single point on a slab in our DFT code, with a search for lower electronic states, 2 runs (168 to 200 atoms): 731 to 1,818 s each on 16 vCPUs (Intel Xeon).", "optB88-vdW single point on a slab in our DFT code, with a search for lower electronic states, 2 runs (168 to 200 atoms): 122 to 294 s each on 16 vCPUs (AMD EPYC, Intel Xeon).", "RPBE single point on a slab in our DFT code, with a search for lower electronic states, 2 runs (168 to 200 atoms): 120 to 193 s each on 16 vCPUs (AMD EPYC, Intel Xeon).", "a run of our DFT code that needed more memory (200 atoms): 285 s on 16 vCPUs (AMD EPYC).", "rev-vdW-DF2 single point on a slab in our DFT code, with a search for lower electronic states (200 atoms): 1,621 s on 32 vCPUs (Intel Xeon).", "rev-vdW-DF2 force constants of an adsorbate by finite differences in our DFT code, 6 runs (200 atoms): 1,572 to 4,389 s each on 16 vCPUs (AMD EPYC, Intel Xeon)."]}